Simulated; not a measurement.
{"formula": "Li5Au5Ge2", "space_group": "R-3m", "property": "optical response and colour of a metal", "method": {"name": "r²SCAN", "program": "dft", "known_error": "In our tests on 21 metals, its reflectance near 633 nm missed the measured one by 4 percentage points in the median, but by 19 to 28 in copper, TiN and AuAl₂, and in an earlier test by 38 in VN."}, "notes": ["The spectrum is that of independent particles, without local fields or spin–orbit coupling. The free electrons' damping isn't calculated, but taken as 0.1 eV. The transitions between bands are smeared by 0.1 eV, and their lifetimes, which would smooth peaks and dips, are left out.", "A reflectance is a flat surface's at normal incidence, and the colour is that of its mirror reflection in daylight. They and ε are means over polarisations. The film is free-standing and has that mean ε, and the sunlight is AM1.5G. The sphere is far smaller than the wavelength, and a value for a range is a mean over photon energy. The dip is the lowest clear local minimum from 390 to 750 nm, and its place is only rough.", "r²SCAN puts the filled d bands of Au too high, so any transitions from them begin too low, in a true metal by some tenths of an eV.", "The lowest plasmon is taken as the first energy at which ε₁ rises through zero with an ε₂ under 2, or under 5 if that zero is sharp. The strongest peak of energy loss can lie far higher. Over 8 eV ε₁ often grazes zero, so the plasmon can be many eV wide, and another zero could have counted. Its energy hasn't been tested against measurement."], "values": {"unscreened_plasma_energy_of_free_electrons_eV": 4.64, "least_unscreened_plasma_energy_over_polarisations_eV": 2.79, "polarisation_of_plasmon_and_onset": "across c", "lowest_plasmon_eV": 10.52, "interband_onset_eV": null, "reflectance_percent": {"450 nm": 46, "550 nm": 51, "633 nm": 60, "650 nm": 60}, "permittivity_at_633_nm": {"ε1": -6.2, "ε2": 17}, "dip_in_reflectance": {"wavelength_nm": 440, "reflectance_percent": 45}, "interband_ε2": {"0.5 eV": 25, "0.75 eV": 32, "1 eV": 36, "1.25 eV": 31, "1.5 eV": 28, "2 eV": 16, "3 eV": 9.8, "5 eV": 4.6}, "plasmonic_quality_−ε1/ε2_at_633_nm": 0.37, "colour_CIELAB": {"L*": 78, "a*": 3, "b*": 6, "C*": 7}, "sunlight_absorbed_by_an_opaque_piece_percent": 39, "daylight_through_a_10_nm_film_percent": 29, "width_of_hyperbolic_range_eV": 0.0, "absorption_of_a_small_sphere_in_water_um2_per_um3": {"400 to 700 nm": 20, "700 to 1350 nm": 5.4}, "mean_interband_ε2_from_800_to_2500_nm": 31}, "structure": {"cell": {"a": 4.425, "c": 35.105}, "sites": [["Li", "3a", 0, 0, 0], ["Li", "6c", 0, 0, 0.1965], ["Li", "6c", 0, 0, 0.2767], ["Au", "3b", 0, 0, 0.5], ["Au", "6c", 0, 0, 0.0975], ["Au", "6c", 0, 0, 0.353], ["Ge", "6c", 0, 0, 0.4279]], "relaxed_in": "r²SCAN", "starting_structure": "a calculated one from the Alexandria database"}, "ground_state": {"method": "r²SCAN", "program": "dft", "energy_above_hull_meV_per_atom": 4, "magnetic_order": "none"}, "notes_on_the_results": {"notes": ["The free electrons' plasma energy is 4.64 eV (5.3 across c and 2.8 along c). The plasmon is given for light polarised across c, where the crystal conducts best. That polarisation's ε₁ first rises through zero at 2.67 eV, but with an ε₂ of 7.0 that is too damped to count as a plasmon. The lowest zero that is sharp, or has little loss, is the plasmon at 10.52 eV.", "Up to 8 eV, the mean ε₂ of the transitions between bands has a local peak of 36 at 1.0 eV. For light polarised across c, the ε₂ of the transitions between bands is already over 1 at 0.3 eV, the lowest energy that is looked at, so no onset is given. A clear window, in which it stays under 1 just above the plasmon, is looked for only where the plasmon lies under 5 eV.", "At 633 nm, depending on the polarisation, it reflects 59% across c and 62% along c, a contrast of 2 points by the unrounded values.", "Between 0.5 and 5 eV, a small sphere of it in water absorbs with its most prominent peak at 2.67 eV, where its cross-section for each volume is 25 μm² per μm³ and ε is −0.05 + 7.0i for the polarisation that absorbs most. By 5 eV that cross-section has risen further, to 123. The sphere's plasmon needs ε₁ near −3.5 and a small ε₂.", "From 2.68 eV to 3.45 eV, ε₁ is negative for one polarisation and positive for another, and that is the widest of several such stretches. But to count as hyperbolic it has to be larger in size than ε₂ in both, and no such range is 0.05 eV wide. Within that stretch it comes nearest at 2.92 eV, where ε is 3.7 + 8.4i across c and −13 + 12i along c."]}, "run_times": {"this_property": ["r²SCAN single point with independent-particle optics (12 atoms, 392 k-points, 131 bands, k·p interpolation between the k-points): 78 s on 4 vCPUs (Intel Xeon)."]}}